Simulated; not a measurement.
{"formula": "AgGaTeSe", "space_group": "Cc", "property": "effective masses", "method": {"name": "r²SCAN+rVV10 without spin–orbit coupling or phonons, as the bare bands' conductivity masses, averaged over each edge's carriers at 300 K", "program": "The DFT code and BoltzTraP2 26.3.1", "known_error": "In our tests against HSE06 with spin–orbit coupling, r²SCAN's mean masses were 8% off for the electrons of 12 semiconductors and 13% off for the holes of nine, which were mostly too light."}, "notes": ["A carrier's mass is the harmonic mean over directions.", "The distance to the next band is the least at one k-point, among the states within 0.1 eV of the edge.", "Spin–orbit coupling on its heavy atoms can change the masses markedly.", "The remaining notes are on the crystal's structure and ground state.", "r²SCAN+rVV10 puts Cu's and Ag's filled d levels too high, so such a compound's gap is typically 0.6 to 1.1 eV too narrow, and can close."], "structure": {"cell": {"a": 8.705, "b": 8.712, "c": 7.11, "beta": 126.14}, "sites": [["Ag", "4a", 0, 0.1362, 0], ["Ga", "4a", 0.0219, 0.3845, 0.4986], ["Te", "4a", 0.1508, 0.1346, 0.7493], ["Se", "4a", 0.1265, 0.3905, 0.2487]], "relaxed_in": "r²SCAN+rVV10", "starting_structure": "a calculated one from the Open Quantum Materials Database"}, "values": {"electron_mass_mₑ": 0.099, "electron_masses_by_direction_mₑ": {"at 7° from the normal to the ab plane": 0.089, "along b": 0.11, "at 7° from a": 0.11}, "electron_density_of_states_mass_mₑ": 0.093, "effective_density_of_conduction_states_at_300_K_per_cm3": 7.1e+17, "conduction_bottom_at": "Γ", "distance_to_the_next_conduction_band_eV": 1.48, "hole_mass_mₑ": 0.39, "hole_masses_by_direction_mₑ": {"at 22° from the normal to the ab plane": 0.2, "along b": 0.66, "at 22° from a": 0.78}, "hole_density_of_states_mass_mₑ": 0.45, "effective_density_of_valence_states_at_300_K_per_cm3": 7.5e+18, "valence_top_at": "Γ", "distance_to_the_next_valence_band_eV": 0.19}, "ground_state": {"method": "r²SCAN+rVV10", "program": "dft", "energy_above_hull_meV_per_atom": 12, "magnetic_order": "none"}, "run_times": {"this_property": ["r²SCAN+rVV10 single point with band energies, 5 runs (8 atoms, 5×5×5 k-mesh): from 13 s (bands at 72 k-points) to 34 s (bands at 320 k-points) on 16 vCPUs (AMD EPYC), summing to 2.0 min.", "r²SCAN+rVV10 single point with band energies (8 atoms, 5×5×5 k-mesh, bands at 18 k-points): 38 s on 4 vCPUs (AMD EPYC).", "BoltzTraP2, band interpolation and Boltzmann transport (8 atoms, 4 bands, 608 irreducible k-points): 40 s on 4 vCPUs (AMD EPYC).", "Together these used 38 vCPU-minutes."]}}